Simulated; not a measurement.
{"formula": "C14H12N2S4", "space_group": "P2_1/c", "property": "Bader charges", "method": {"name": "r²SCAN+rVV10, with Bader's analysis of the density", "program": "our DFT code", "known_error": "In our tests on over 100 crystals, our DFT code's and VASP's mean charges of an element differed by 0.01 e in the median, and by about 0.3 e at most, in perchlorates, where our DFT code's match a calculation with all the electrons."}, "notes": ["Sites are numbered by element in the order of the structure's list, and are given only where an element's atoms differ by 0.05 e or more.", "A Bader charge is not an oxidation state: in a salt it's usually smaller, and in an alloy it also counts how the atoms share the space.", "Our own script averages the atoms' charges, and gives any maximum of the density on a bond between two like atoms of a non-metal or metalloid to those atoms.", "The remaining notes are on the crystal's structure and ground state.", "In a crystal of molecules, the gap in r²SCAN+rVV10 was typically 35 to 45% narrower than by G₀W₀ in our tests."], "values": {"mean_charges_e": {"C": 0.04, "H": 0.09, "N": -1.28, "S": 0.23}, "charges_of_unlike_sites_e": {"C1": -0.04, "C2": -0.04, "C3": -0.02, "C4": -0.28, "C5": 0.45, "C6": -0.1, "C7": 0.31, "H1": 0.06, "H2": 0.13, "H3": 0.06, "H4": 0.11, "H5": 0.09, "H6": 0.07, "S1": 0.18, "S2": 0.29}, "mean_basin_volumes_Å3": {"C": 10.4, "H": 6.3, "N": 16.4, "S": 24.2}}, "structure": {"cell": {"a": 6.222, "b": 15.354, "c": 7.411, "beta": 91.26}, "sites": [["C", "4e", 0.01, 0.0522, 0.3473], ["C", "4e", 0.1631, 0.0036, 0.6308], ["C", "4e", 0.1749, 0.0562, 0.4777], ["C", "4e", 0.1874, 0.6438, 0.6322], ["C", "4e", 0.34, 0.587, 0.5751], ["C", "4e", 0.358, 0.1184, 0.4554], ["C", "4e", 0.4767, 0.2084, 0.9595], ["H", "4e", 0.0175, 0.0929, 0.2278], ["H", "4e", 0.0279, 0.6304, 0.6794], ["H", "4e", 0.2893, 0.0072, 0.734], ["H", "4e", 0.3213, 0.5168, 0.5688], ["H", "4e", 0.408, 0.1208, 0.3149], ["H", "4e", 0.495, 0.1018, 0.5435], ["N", "4e", 0.4702, 0.1235, 0.9776], ["S", "4e", 0.2609, 0.2265, 0.5162], ["S", "4e", 0.2826, 0.7516, 0.1206]], "relaxed_in": "r²SCAN+rVV10", "starting_structure": "a measured one from the Crystallography Open Database"}, "ground_state": {"method": "r²SCAN+rVV10", "program": "our DFT code", "energy_above_hull_meV_per_atom": 222, "magnetic_order": "none"}, "notes_on_the_results": {"notes": ["The remaining notes are on the crystal's structure and ground state.", "Its volume ends 6% smaller than in the measured structure from which it began. The calculation leaves out thermal and zero-point expansion."]}, "run_times": {"this_property": ["Our DFT code, r²SCAN+rVV10 single point with Bader charges (64 atoms, 60 k-points): 31 s on 16 vCPUs (AMD EPYC)."]}}